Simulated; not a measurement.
{"material": "amorphous B₀.₉Sc₀.₁O₁.₅ on GaN", "family": "amorphous insulators on GaN and silicon carbide", "design": {"channel": "GaN", "host": "B", "guest": "Sc", "share": 0.1, "nitrogen": 0}, "what": "one cell of amorphous B₀.₉Sc₀.₁O₁.₅", "formula": "Sc5B45O75", "method": "Quenched from the melt with the learned potential PET-MAD, which also gave the vibrations, and relaxed with its cell in r²SCAN (our DFT code). The gap with vibrations is from one snapshot, so its difference from the gap at rest is noisy. A gap is at Γ. It passes over one filled level for every 20 anions, and up to as many empty ones that are spread over fewer than ten atoms. The optical permittivity is from r²SCAN in VASP.", "check_against_measurements": {"summary": "Barriers for holes were compared with 18 photoemission values from three groups, mostly of simple oxides on GaN. A change of insulator within one group's values was 0.63 eV off, against 1.03 eV for predicting no change, but among the metal oxides alone it was hardly better than predicting no change. Barriers for electrons failed the same check (1.6 eV off, no better than no change), and oxynitrides, the interface's own dipole and the other properties are unchecked.", "properties": {"barrier for holes": {"bar": "missed, with an error in a change of 0.63 eV, where 0.5 was allowed and predicting no change gives 1.03", "least_change_taken_as_resolved": "0.65 eV"}}, "failed": {"barrier for electrons": "an error in a change of 1.63 eV, against a bar of 0.50 and 1.60 for predicting no change"}}, "known_limit": "Against 12 measured cases on GaN and SiC, ten of this method's conduction edges were within about 0.8 eV, as often high as low. MgO's was about 3 eV too low, and that of an oxide of Al and Ti 1.5 eV too high. So a change in the barrier for electrons between insulators was no better than predicting none.", "caveats": ["By our own rule, a cell is partly crystallised if its cations' strongest Bragg peak is over half a perfect crystal's. Glassy ones have 0.15 to 0.4 of it, and some lie between.", "The hybrid's gaps of these glasses can miss those of real films by about 2 eV either way. Silica's is 9.9 eV against a measured 8.9 (Afanas'ev and Stesmans, 2000), and MgO's barriers on GaN are 2.3 eV for holes and 0.1 for electrons, against a measured 1.2 and 2.8 (Supardan and colleagues, 2019)."], "quench_ps": 14.4, "partly_crystallised": false, "density_g_cm3": 1.881, "optical_permittivity_zz": 2.225, "gap_ev": {"r2scan": 5.528, "hse06": 6.954, "dielectric_dependent_pbe0": 9.977, "dielectric_dependent_pbe0_with_vibrations": 9.492}, "cations": {"B": {"anions_around": 3.022, "median_bond_angstrom": 1.369}, "Sc": {"anions_around": 6.6, "median_bond_angstrom": 2.172}}, "largest_force_left_ev_angstrom": 0.055, "structure_from_learned_potential": {"lattice_angstrom": [[11.876, 0.0, 0.0], [0.0, 11.876, 0.0], [0.0, 0.0, 11.876]], "sites_fractional": [["B", 0.3009, 0.0802, 0.8492], ["O", 0.5576, 0.4035, 0.9053], ["O", 0.9661, 0.9964, 0.4705], ["O", 0.4817, 0.2673, 0.4607], ["B", 0.3416, 0.0565, 0.6408], ["O", 0.7994, 0.9549, 0.5663], ["O", 0.7815, 0.6222, 0.5961], ["B", 0.6609, 0.7637, 0.8417], ["O", 0.0922, 0.454, 0.8168], ["Sc", 0.4753, 0.4428, 0.4143], ["B", 0.9677, 0.7571, 0.0957], ["O", 0.7199, 0.8094, 0.9292], ["O", 0.4628, 0.4255, 0.0936], ["B", 0.0542, 0.3193, 0.4107], ["O", 0.3798, 0.3753, 0.2709], ["B", 0.1022, 0.325, 0.2109], ["O", 0.9358, 0.3166, 0.6447], ["O", 0.2563, 0.6107, 0.4604], ["O", 0.2984, 0.186, 0.8958], ["O", 0.0614, 0.8114, 0.1326], ["O", 0.0096, 0.8946, 0.3066], ["B", 0.6822, 0.1588, 0.3471], ["O", 0.0066, 0.5907, 0.543], ["Sc", 0.2904, 0.8968, 0.4115], ["O", 0.4918, 0.4385, 0.61], ["B", 0.7944, 0.7561, 0.9956], ["O", 0.8647, 0.4712, 0.0796], ["O", 0.4445, 0.1781, 0.1523], ["B", 0.7347, 0.204, 0.0439], ["O", 0.3141, 0.3456, 0.7682], ["B", 0.8667, 0.5848, 0.0706], ["B", 0.4638, 0.744, 0.7747], ["O", 0.3312, 0.7435, 0.3307], ["B", 0.5455, 0.828, 0.2401], ["B", 0.7013, 0.6504, 0.6743], ["O", 0.0256, 0.3916, 0.9909], ["B", 0.7166, 0.93, 0.2392], ["B", 0.4741, 0.4092, 0.2122], ["O", 0.2967, 0.8108, 0.9238], ["O", 0.3155, 0.0429, 0.3226], ["B", 0.6081, 0.1309, 0.7065], ["B", 0.2224, 0.394, 0.0591], ["B", 0.2931, 0.7005, 0.8811], ["O", 0.53, 0.859, 0.3519], ["O", 0.662, 0.1708, 0.4608], ["B", 0.7097, 0.2365, 0.8362], ["O", 0.6074, 0.9239, 0.5228], ["B", 0.2352, 0.0206, 0.239], ["O", 0.3089, 0.1511, 0.5916], ["B", 0.2363, 0.8909, 0.8693], ["O", 0.3614, 0.9571, 0.5767], ["O", 0.6643, 0.4763, 0.5255], ["O", 0.7845, 0.9997, 0.1793], ["O", 0.6571, 0.0312, 0.6829], ["Sc", 0.2423, 0.5047, 0.8053], ["O", 0.7819, 0.6422, 0.0181], ["B", 0.8036, 0.111, 0.203], ["O", 0.0435, 0.4314, 0.4311], ["B", 0.5644, 0.2087, 0.5096], ["O", 0.1226, 0.2884, 0.3186], ["O", 0.3643, 0.7739, 0.5206], ["O", 0.5665, 0.4355, 0.2691], ["B", 0.3659, 0.7269, 0.2214], ["O", 0.4636, 0.8248, 0.6925], ["B", 0.5173, 0.413, 0.9998], ["O", 0.8877, 0.1313, 0.5938], ["B", 0.8857, 0.0273, 0.5426], ["B", 0.962, 0.4095, 0.0844], ["O", 0.1694, 0.8651, 0.7762], ["O", 0.1894, 0.3105, 0.1335], ["O", 0.6161, 0.1731, 0.8131], ["O", 0.5938, 0.1424, 0.2753], ["O", 0.1847, 0.5393, 0.6274], ["O", 0.2017, 0.1034, 0.1742], ["O", 0.6424, 0.8597, 0.185], ["O", 0.855, 0.4848, 0.4689], ["O", 0.0084, 0.2371, 0.4744], ["O", 0.242, 0.0001, 0.9046], ["O", 0.1814, 0.6745, 0.8256], ["O", 0.8241, 0.181, 0.1142], ["O", 0.2663, 0.3762, 0.9524], ["Sc", 0.3824, 0.3013, 0.6097], ["B", 0.3587, 0.6694, 0.4321], ["O", 0.3015, 0.6049, 0.958], ["B", 0.0081, 0.4112, 0.8766], ["B", 0.2512, 0.519, 0.5274], ["B", 0.8696, 0.3269, 0.7401], ["O", 0.0007, 0.3707, 0.1857], ["O", 0.2983, 0.6719, 0.1487], ["O", 0.3022, 0.419, 0.5119], ["B", 0.2751, 0.5945, 0.0697], ["B", 0.6895, 0.9724, 0.59], ["O", 0.4663, 0.7695, 0.1831], ["O", 0.715, 0.9343, 0.3548], ["O", 0.7219, 0.7363, 0.7467], ["O", 0.764, 0.2815, 0.7431], ["O", 0.2193, 0.4995, 0.1029], ["O", 0.6254, 0.1949, 0.0782], ["O", 0.3616, 0.0494, 0.7555], ["O", 0.6033, 0.5899, 0.6814], ["O", 0.5478, 0.1913, 0.6258], ["B", 0.5551, 0.1722, 0.1678], ["B", 0.0962, 0.6182, 0.6072], ["O", 0.7602, 0.2396, 0.9386], ["O", 0.0942, 0.7228, 0.6546], ["B", 0.0873, 0.8717, 0.2255], ["O", 0.5489, 0.7467, 0.8516], ["B", 0.619, 0.9039, 0.411], ["O", 0.9598, 0.6425, 0.1104], ["B", 0.1475, 0.7552, 0.75], ["B", 0.7676, 0.5298, 0.5282], ["B", 0.0391, 0.9281, 0.4159], ["B", 0.9683, 0.5008, 0.4835], ["O", 0.1983, 0.9079, 0.2389], ["O", 0.1381, 0.8999, 0.461], ["O", 0.7912, 0.1546, 0.3103], ["O", 0.4539, 0.6059, 0.4227], ["O", 0.906, 0.3845, 0.8317], ["B", 0.296, 0.2953, 0.8701], ["O", 0.3728, 0.6745, 0.7896], ["B", 0.3994, 0.8462, 0.601], ["O", 0.8854, 0.8134, 0.0385], ["B", 0.9431, 0.2285, 0.5697], ["B", 0.584, 0.5003, 0.6103], ["Sc", 0.316, 0.2094, 0.2463]]}, "structure_after_r2scan": {"lattice_angstrom": [[12.124, -0.196, 0.148], [-0.196, 11.881, -0.199], [0.148, -0.199, 11.72]], "sites_fractional": [["B", 0.2814, 0.0843, 0.8519], ["O", 0.6212, 0.4282, 0.9251], ["O", 0.9853, 0.9742, 0.5325], ["O", 0.4401, 0.2506, 0.424], ["B", 0.3304, 0.0571, 0.6445], ["O", 0.7931, 0.9648, 0.5628], ["O", 0.8013, 0.5407, 0.6456], ["B", 0.6854, 0.7321, 0.8518], ["O", 0.0762, 0.501, 0.8395], ["Sc", 0.4642, 0.4449, 0.4017], ["B", 0.9559, 0.757, 0.1253], ["O", 0.7146, 0.779, 0.9543], ["O", 0.4706, 0.4328, 0.078], ["B", 0.0678, 0.3163, 0.4097], ["O", 0.3731, 0.3883, 0.2538], ["B", 0.108, 0.3176, 0.2084], ["O", 0.9565, 0.3192, 0.6493], ["O", 0.261, 0.6169, 0.4784], ["O", 0.2703, 0.1939, 0.8892], ["O", 0.0451, 0.821, 0.1582], ["O", 0.015, 0.8994, 0.3444], ["B", 0.6616, 0.1708, 0.314], ["O", 0.0033, 0.5848, 0.5439], ["Sc", 0.2989, 0.8965, 0.4146], ["O", 0.4917, 0.4183, 0.5838], ["B", 0.7853, 0.7362, 0.0286], ["O", 0.8672, 0.4637, 0.1159], ["O", 0.4322, 0.1908, 0.1321], ["B", 0.715, 0.1999, 0.0077], ["O", 0.2968, 0.349, 0.756], ["B", 0.8627, 0.5771, 0.1083], ["B", 0.4979, 0.7741, 0.7838], ["O", 0.3303, 0.739, 0.3326], ["B", 0.5504, 0.8188, 0.2409], ["B", 0.717, 0.5733, 0.719], ["O", 0.0201, 0.4029, 0.0022], ["B", 0.7121, 0.9355, 0.229], ["B", 0.4716, 0.4127, 0.1972], ["O", 0.2909, 0.8189, 0.9313], ["O", 0.3289, 0.0395, 0.324], ["B", 0.592, 0.165, 0.6715], ["B", 0.2175, 0.3998, 0.0551], ["B", 0.3243, 0.7148, 0.8816], ["O", 0.5303, 0.8629, 0.3504], ["O", 0.631, 0.1881, 0.4268], ["B", 0.7018, 0.2622, 0.8037], ["O", 0.6042, 0.9457, 0.5188], ["B", 0.2406, 0.0219, 0.2504], ["O", 0.2882, 0.1456, 0.5962], ["B", 0.2311, 0.8922, 0.8759], ["O", 0.3647, 0.9626, 0.5782], ["O", 0.671, 0.4581, 0.5173], ["O", 0.7743, 0.0038, 0.161], ["O", 0.6628, 0.0794, 0.6607], ["Sc", 0.2287, 0.5094, 0.8043], ["O", 0.7743, 0.6263, 0.0623], ["B", 0.7841, 0.1188, 0.1753], ["O", 0.0508, 0.4274, 0.4293], ["B", 0.5281, 0.2053, 0.4722], ["O", 0.1369, 0.2881, 0.3162], ["O", 0.3779, 0.7788, 0.5217], ["O", 0.5619, 0.4266, 0.2594], ["B", 0.3691, 0.7214, 0.2224], ["O", 0.4476, 0.84, 0.7072], ["B", 0.5517, 0.4308, 0.0024], ["O", 0.891, 0.1383, 0.5899], ["B", 0.891, 0.0258, 0.5588], ["B", 0.9616, 0.4046, 0.1028], ["O", 0.1701, 0.8579, 0.7814], ["O", 0.1874, 0.3123, 0.1226], ["O", 0.5966, 0.2345, 0.7653], ["O", 0.5819, 0.1391, 0.2376], ["O", 0.1706, 0.5218, 0.624], ["O", 0.2076, 0.1068, 0.1927], ["O", 0.6461, 0.85, 0.1831], ["O", 0.8624, 0.4613, 0.4683], ["O", 0.0261, 0.2328, 0.4757], ["O", 0.2279, 0.0034, 0.9119], ["O", 0.2586, 0.6829, 0.7732], ["O", 0.7989, 0.1804, 0.0801], ["O", 0.2531, 0.3863, 0.9418], ["Sc", 0.3617, 0.296, 0.5951], ["B", 0.3619, 0.6727, 0.4381], ["O", 0.2872, 0.6135, 0.9481], ["B", 0.0022, 0.4318, 0.8908], ["B", 0.2469, 0.5168, 0.5278], ["B", 0.8809, 0.3389, 0.7377], ["O", 0.0031, 0.3512, 0.1938], ["O", 0.3003, 0.6819, 0.141], ["O", 0.2964, 0.4189, 0.5016], ["B", 0.2716, 0.6015, 0.0634], ["B", 0.6881, 0.9984, 0.5805], ["O", 0.4753, 0.7504, 0.188], ["O", 0.7073, 0.9544, 0.3454], ["O", 0.7434, 0.6433, 0.8082], ["O", 0.7713, 0.3113, 0.7231], ["O", 0.2203, 0.5054, 0.1022], ["O", 0.6059, 0.1934, 0.0397], ["O", 0.3468, 0.0524, 0.7598], ["O", 0.6108, 0.5363, 0.6987], ["O", 0.5138, 0.1863, 0.59], ["B", 0.5399, 0.1747, 0.1351], ["B", 0.0913, 0.6062, 0.6106], ["O", 0.7462, 0.2271, 0.9001], ["O", 0.0977, 0.7078, 0.6666], ["B", 0.0825, 0.8777, 0.252], ["O", 0.6099, 0.7815, 0.7861], ["B", 0.6154, 0.9191, 0.406], ["O", 0.9527, 0.6431, 0.1437], ["B", 0.1756, 0.7503, 0.7389], ["B", 0.7783, 0.4878, 0.5429], ["B", 0.0534, 0.9217, 0.455], ["B", 0.9716, 0.4898, 0.4832], ["O", 0.1937, 0.9119, 0.2536], ["O", 0.1546, 0.8937, 0.4839], ["O", 0.7699, 0.172, 0.2814], ["O", 0.4511, 0.6064, 0.4192], ["O", 0.9119, 0.3856, 0.8389], ["B", 0.2769, 0.3011, 0.8595], ["O", 0.4392, 0.7084, 0.857], ["B", 0.4015, 0.8546, 0.6071], ["O", 0.873, 0.8028, 0.0668], ["B", 0.9573, 0.2301, 0.5711], ["B", 0.5895, 0.4697, 0.6037], ["Sc", 0.3271, 0.2129, 0.258]]}, "run_times": ["r²SCAN and HSE06 on the channel's crystal in our DFT code (4 atoms): 11 s on 16 vCPUs (Intel Xeon).", "melt, quench and vibrations of the glass with PET-MAD, 6 runs (125 atoms): 2,809 to 3,180 s each on 4 vCPUs (AMD EPYC).", "r²SCAN relaxation of the glass in our DFT code, 6 runs (125 atoms): 286 to 665 s each on 16 vCPUs (AMD EPYC, Intel Xeon).", "levels of the glass in our DFT code, once with HSE06 and twice with dielectric-dependent PBE0, 6 runs (125 atoms): 244 to 574 s each on 16 vCPUs (AMD EPYC, Intel Xeon).", "melt and quench of the insulator on the channel with PET-MAD, 10 runs (312 atoms): 1,058 to 1,781 s each on 16 vCPUs (AMD EPYC).", "r²SCAN relaxation of the stack in our DFT code, 10 runs (402 atoms): 544 to 1,345 s each on 16 vCPUs (Intel Xeon)."]}